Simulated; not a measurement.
{"formula": "LiTl3F6", "space_group": "Fm-3m", "property": "relaxed structure and formation energy", "method": {"name": "r²SCAN", "program": "our DFT code", "known_error": "On oxides and halides in our tests, it missed measured formation enthalpies by 0.07 eV per atom and volumes by 1% on average. Its competing phases and elements may have used any of our builds. Put on one zero, their energies agreed within 0.13 meV per atom in nine of ten, but about one magnetic run in fifty ended in another state."}, "notes": ["The values with spin–orbit coupling rest on a further run, with no atom moved. All the others leave it out. In our tests on six compounds, our DFT code and VASP differed by 0.01 eV per atom on average in the coupling's effect on the formation energy.", "The hull is built from a list of measured and predicted phases of these elements, in the same method. Most of those were relaxed by a learned potential and then loosely by DFT, which in a few left the potential's cell as it was.", "Without spin–orbit coupling, which lowers free atoms of Tl, Pb, Bi and Po, the cohesive energy is too high.", "A label such as Tl1 counts that element's sites, in the structure's order.", "The formation energy is relative to bcc Li, hcp Tl and F₂ molecules.", "Our list of phases has no other structure of this formula, so none was compared.", "The gap of a halide in r²SCAN is typically 25 to 35% too narrow, by our tests."], "structure": {"cell": {"a": 8.49}, "sites": [["Li", "4a", 0, 0, 0], ["Tl", "4b", 0.5, 0.5, 0.5], ["Tl", "8c", 0.25, 0.25, 0.25], ["F", "24e", 0.244, 0, 0]], "relaxed_in": "r²SCAN", "before_relaxation": {"source": "a calculated one from the Open Quantum Materials Database", "space_group": "I4/m", "cell": {"a": 5.868, "c": 8.486}, "sites": [["Li", "2a", 0, 0, 0], ["Tl", "2b", 0, 0, 0.5], ["Tl", "4d", 0, 0.5, 0.25], ["F", "4e", 0, 0, 0.2425], ["F", "8h", 0.2178, 0.2602, 0]]}}, "values": {"formation_energy_eV_per_atom": -2.23, "energy_above_hull_meV_per_atom": 10, "cohesive_energy_eV_per_atom": 3.54, "band_gap_eV": 3.53, "gap_is_direct": true, "least_direct_gap_eV": 3.53, "density_g_per_cm3": 7.97, "volume_Å3_per_atom": 15.3, "magnetic_order": "none", "formation_energy_with_spin_orbit_eV_per_atom": -2.177, "band_gap_with_spin_orbit_eV": 3.48, "least_direct_gap_with_spin_orbit_eV": 3.48, "dimensions_of_bonding": 3, "is_polar": false, "nearest_neighbours_Å": {"Li–F": 2.07, "Tl–F": 2.17}, "neighbours": {"Li": "6 F at 2.07 Å [LiF₆ octahedron]", "Tl1": "6 F at 2.17 Å [TlF₆ octahedron]", "Tl2": "12 F at 3.00 Å [TlF₁₂ cuboctahedron]", "F": "1 Li at 2.07 Å and 5 Tl (1 at 2.17 and 4 at 3.00 Å)"}, "shortest_distances_of_other_pairs_Å": {"Li–Tl": 3.68, "Tl–Tl": 3.68}, "lowest_mixture_of_other_formulas": [{"formula": "Tl3F5", "space_group": "Pnma", "share_of_atoms": 0.8, "formation_energy_eV_per_atom": -2.007, "structure_is_from": "Alexandria"}, {"formula": "LiF", "space_group": "Fm-3m", "share_of_atoms": 0.2, "formation_energy_eV_per_atom": -3.171, "structure_is_from": "the Materials Project"}], "energy_above_that_mixture_meV_per_atom": 10}, "notes_on_the_results": {"notes": ["DFT reaches this structure both by itself and after a learned potential has taken the relaxation's first steps. No distortion of lower symmetry was looked for, except any that an order of spins or orbitals brings, so the crystal may be unstable against one.", "The crystal's relaxation began in space group I4/m with 10 atoms in the primitive cell, and ended within 0.03 Å of the higher symmetry of space group Fm-3m.", "Through its 6 F, Li shares faces with 8 Tl, and corners with 6 Tl. Through its 6 F, Tl1 shares faces with 8 Tl, and corners with 6 Li. Through its 12 F, Tl2 shares faces with 4 Li and 10 Tl, and corners with 12 Tl.", "The relaxed crystal is itself among the listed phases, one built by analogy with a form of NaTl₃F₆.", "No moments survive from a start with parallel spins.", "The band gap is direct, at X."]}, "run_times": {"relaxation_and_ground_state": ["The learned potential PET-MAD, first guess at the structure, which DFT may not use (10 atoms): 15 s on 4 vCPUs (AMD EPYC).", "Our DFT code, r²SCAN single point, 3 runs (10 atoms, 4×4×4 k-mesh): from 7 s to 17 s (spin-polarised) on 4 vCPUs (Intel Xeon), summing to 38 s.", "Our DFT code, r²SCAN relaxation, 2 runs (10 atoms, 4×4×4 k-mesh): 9 s (5 steps) and 10 s (6 steps) on 4 vCPUs (Intel Xeon).", "Our DFT code, r²SCAN relaxation (10 atoms, 6×6×6 k-mesh, 2 steps): 8 s on 16 vCPUs (Intel Xeon).", "Our DFT code, r²SCAN single point with band energies, 2 runs (10 atoms, 4×4×4 k-mesh): 10 s (bands at 35 k-points) and 12 s (bands at 75 k-points) on 4 vCPUs (Intel Xeon).", "Our DFT code, r²SCAN+SOC single point with band energies (10 atoms, 4×4×4 k-mesh, bands at 8 k-points): 17 s on 4 vCPUs (Intel Xeon).", "Together these used 9.5 vCPU-minutes."]}}